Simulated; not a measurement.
{"formula": "TlSc(SO4)2", "space_group": "P-3m1", "property": "lattice thermal conductivity", "of": {"temperature_K": 300}, "method": {"name": "harmonic phonons by finite displacements in r²SCAN", "program": "Our DFT code for the forces and phonopy 4.13 for the interpolation, with our own scripts for the force constants and sums", "known_error": "In our tests of r²SCAN, 11 of 136 crystals with a measured structure had an imaginary mode, and in 7 crystals whose lowest mode was at 20i to 73i cm⁻¹, VASP's lay within 9 cm⁻¹ of it."}, "notes": ["The vibrations are calculated without spin–orbit coupling, which can shift them with such heavy atoms.", "The remaining notes are on the crystal's structure and ground state.", "The gap in r²SCAN is typically 20 to 30% too narrow, by our tests."], "caution": "Some of these results are doubtful; see the notes after them.", "structure": {"cell": {"a": 5.263, "c": 7.964}, "sites": [["Tl", "1a", 0, 0, 0], ["Sc", "1b", 0, 0, 0.5], ["S", "2d", "1/3", "2/3", 0.2775], ["O", "2d", "1/3", "2/3", 0.0957], ["O", "6i", 0.1811, 0.8189, 0.3431]], "relaxed_in": "r²SCAN", "starting_structure": "a calculated one from the Materials Cloud three-dimensional crystals database, as copied in the data set Massive Atomic Diversity"}, "values": {"conductivity_W_per_m_K": null}, "ground_state": {"method": "r²SCAN", "program": "our DFT code", "energy_above_hull_meV_per_atom": 9, "magnetic_order": "none"}, "notes_on_the_results": {"notes": ["No conductivity was calculated, since the Boltzmann equation needs every phonon to be real.", "There are imaginary modes at 4 of the 4 wavevectors that were calculated. The lowest calculated mode is 83i cm⁻¹ at A. It has 100% of its kinetic energy on O, and moves the atoms mostly perpendicular to c. O moves furthest. So the crystal would distort at 0 K, unless zero-point motion prevents it. Heat can make such a structure stable, which harmonic phonons can't show.", "The remaining notes are on the crystal's structure and ground state.", "The crystal lies 9 meV per atom above another structure of this formula, one built by analogy with a form of TlScSe₂O₈, in space group C2/m."]}, "run_times": {"this_property": ["Our DFT code, r²SCAN single point, 13 runs (12 atoms, 72 k-points): 9 to 20 s each on 4 vCPUs (AMD EPYC), summing to 3.8 min.", "Our DFT code, r²SCAN single point, 29 runs (24 atoms, 36 k-points): 7 to 14 s each on 16 vCPUs (AMD EPYC), summing to 5.1 min.", "Our DFT code, r²SCAN DFPT permittivity and Born charges with their ground state (12 atoms, 75 k-points, further k-points of its own for the field's response): 11 s on 16 vCPUs (AMD EPYC).", "phonopy, phonon spectrum and thermal properties from given force constants (12 atoms): 9 s on 4 vCPUs (Intel Xeon).", "phonopy, phonon density of states from given force constants (12 atoms): 4 s on 4 vCPUs (Intel Xeon).", "Together these used 1.7 vCPU-hours."]}}